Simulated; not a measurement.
{"formula": "CeYAl2O6", "space_group": "Imm2", "property": "magnetic ground state among collinear orders", "method": {"name": "r²SCAN+U (U = 1 eV on Ce)", "program": "dft", "known_error": "On oxides and halides of Ce and uranium we have tested it on only two measured magnets, which are too few to give its error."}, "notes": ["The moments are spins alone, and a site's is that within a sphere whose radius is about 0.4 of its atom's shortest bond.", "In our tests on UO₂, CeO₂ and CeF₃, the gap in r²SCAN+U was about 1 to 3 eV too narrow (against the measured gaps in Chen and Kaltsoyannis, J. Phys. Chem. C 126, 11426, 2022; Lukens et al., Chemical Science, 2023; and Itoh et al., Journal of Luminescence, 2009)."], "caution": "Some of these results are doubtful; see the notes after them.", "structure": {"cell": {"a": 5.287, "b": 7.466, "c": 5.305}, "sites": [["Ce", "2a", 0, 0, 0], ["Y", "2b", 0, 0.5, 0.0154], ["Al", "4d", 0, 0.2498, 0.5019], ["O", "2a", 0, 0, 0.4402], ["O", "2b", 0, 0.5, 0.5841], ["O", "8e", 0.2425, 0.2888, 0.2431]], "relaxed_in": "r²SCAN+U (U = 1 eV on Ce)", "starting_structure": "a guess, made by putting other elements into another crystal's structure, and relaxing or resizing it with learned potentials"}, "values": {"magnetic_order": "ferromagnetic", "kind_of_order_is_decided_in_this_method": false, "net_moment_μB_per_formula_unit": 1.0, "magnetisation_T": 0.11, "site_moments_μB": {"Ce": 0.93}, "list_of_orders": [{"order": "spins opposed in 4/5 of the Ce–Ce pairs at 5.29 Å, none at 5.31 Å and none at 7.47 Å", "energy_meV_per_magnetic_atom": -0.1}, {"order": "spins opposed in 3/5 of the Ce–Ce pairs at 5.29 Å, none at 5.31 Å and none at 7.47 Å", "energy_meV_per_magnetic_atom": 0.0}, {"order": "spins opposed in 3/5 of the Ce–Ce pairs at 5.29 Å, all at 5.31 Å and none at 7.47 Å", "energy_meV_per_magnetic_atom": 0.0}, {"order": "spins opposed in 2/5 of the Ce–Ce pairs at 5.29 Å, all at 5.31 Å and all at 7.47 Å", "energy_meV_per_magnetic_atom": 0.0}, {"order": "parallel spins", "energy_meV_per_magnetic_atom": 0}]}, "ground_state": {"method": "r²SCAN+U", "program": "dft", "energy_above_hull_meV_per_atom": 25}, "notes_on_the_results": {"notes": ["By their coarse meshes of k-points, the list's energies can be several meV off.", "The lowest orders that were compared lie within 1 meV per magnetic atom of each other, so in this method the crystal would order only below about 10 K, if at all, unless other pairs of spins couple more strongly.", "The magnetic order is undecided, since the lowest states are too close to rank with confidence. One of them has opposed spins and no net moment, and the values are for another. The pairs that O bridges at over 140° are Ce–O–Ce at 5.29 Å (161 to 169°) and 5.31 Å (180°).", "This is the lowest state found from eight collinear starts. The list's distances and energies, per Ce, are from rougher runs with fewer k-points, on the structure relaxed from parallel spins. With the full k-points, and relaxed only where that promised a gain, the best other state lies within 0.1 meV per Ce of it. The gap depends on the order: in r²SCAN+U and on the same k-points, another state, with opposed spins and no net moment, has a gap that is 0.09 eV wider. The list leaves out further states, from 0.0 up.", "The electrons with a U may settle in several states, and this is the lowest that a search found in this cell. The orbitals with a U have less symmetry than the starting structure, and the atoms were free to follow. The moment on Ce is the spin alone, without the orbital moment, which opposes the spin and is usually larger."]}}